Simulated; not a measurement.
{"formula": "Sc2Mn3Si", "space_group": "P6_3/mmc", "property": "electric field gradients and quadrupole couplings", "method": {"name": "r²SCAN", "program": "dft", "known_error": "In our tests on 74 crystals, none a known magnet or with a U, 83 quadrupole couplings lay typically 10% from the measured ones, but small ones can be far off, and in four salts with nearly degenerate d orbitals Fe's Mössbauer splittings were mostly 1.6 to 3 times too large."}, "notes": ["The gradients are for atoms at rest. Vzz is the tensor's principal value of largest size. A coupling is the size of eQVzz/h, for the isotope's tabulated quadrupole moment Q (Stone, IAEA, INDC(NDS)-0833, 2021).", "The remaining notes are on the crystal's structure and ground state.", "r²SCAN can give a metal moments that are too large, or that the real one lacks, and can choose the wrong order.", "r²SCAN's large moments on Mn made several metals' volumes over 5% too large in our tests."], "caution": "Some of these results are doubtful; see the notes after them.", "structure": {"cell": {"a": 5.182, "c": 8.314}, "sites": [["Sc", "4f", "1/3", "2/3", 0.0631], ["Mn", "6h", 0.8311, 0.6622, 0.25], ["Si", "2a", 0, 0, 0]], "relaxed_in": "r²SCAN", "starting_structure": "a calculated one from the Materials Project"}, "values": {"sites": {"Sc": {"Vzz_1e21_V_per_m2": -1.44, "asymmetry": 0.9, "Vzz_axis": "at 41° to its shortest bond (to Mn)", "isotope": "45Sc", "quadrupole_coupling_size_MHz": 7.68, "highest_NQR_line_MHz": 1.5}, "Mn": {"Vzz_1e21_V_per_m2": 3.4, "asymmetry": 0.82, "isotope": "55Mn", "quadrupole_coupling_size_MHz": 27.1, "highest_NQR_line_MHz": 7.4}, "Si": {"Vzz_1e21_V_per_m2": -1.36, "asymmetry": 0.6}}}, "ground_state": {"method": "r²SCAN", "program": "dft", "energy_above_hull_meV_per_atom": 39, "magnetic_order": "ferrimagnetic"}, "notes_on_the_results": {"notes": ["At Mn and Si, a coarser mesh of k-points may change the gradient by up to a quarter, or by 0.04 × 10²¹ V/m² where it is small.", "The gradients are those of the magnetic state, whose order, uneven filling of the orbitals or slight distortion can give a site a gradient or an asymmetry that the structure's symmetry forbids. Where it makes a site's atoms differ, the largest is given. Vzz runs from −3.20 to +3.40 at Mn. An NQR line leaves out the hyperfine field of that order, which would split it.", "Where the asymmetry is near 1, Vzz's sign and axis say little.", "The remaining notes are on the crystal's structure and ground state.", "A non-collinear magnetic order, of which none was calculated, is likely to be lower.", "In its magnetic order, a distortion strains the crystal by up to 1.9% and shifts atoms by up to 0.03 Å, which is averaged out in the structure that is given."]}, "run_times": {"this_property": ["r²SCAN single point with electric field gradients, 2 runs (12 atoms, spin-polarised): 33 s (500 k-points) and 72 s (960 k-points) on 16 vCPUs (AMD EPYC)."]}}